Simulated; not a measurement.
{"formula": "TiCuIn", "space_group": "P6_3/mmc", "property": "electric field gradients and quadrupole couplings", "method": {"name": "r²SCAN", "program": "dft", "known_error": "In our tests on 74 crystals, none a known magnet or with a U, 83 quadrupole couplings lay typically 10% from the measured ones, but small ones can be far off, and in four salts with nearly degenerate d orbitals Fe's Mössbauer splittings were mostly 1.6 to 3 times too large."}, "notes": ["The gradients are for atoms at rest. Vzz is the tensor's principal value of largest size. A coupling is the size of eQVzz/h, for the isotope's tabulated quadrupole moment Q (Stone, IAEA, INDC(NDS)-0833, 2021).", "Spin–orbit coupling is left out, which can move the gradients at and beside In. In our tests it moved some heavy elements' by next to nothing, and Bi's in Bi₂Se₃ by over half.", "The gradients are those of the magnetic state, whose order, uneven filling of the orbitals or slight distortion can give a site a gradient or an asymmetry that the structure's symmetry forbids. Where it makes a site's atoms differ, the largest is given. An NQR line leaves out the hyperfine field of that order, which would split it.", "The remaining notes are on the crystal's structure and ground state.", "r²SCAN can give a metal moments that are too large, or that the real one lacks, and can choose the wrong order."], "caution": "Some of these results are doubtful; see the notes after them.", "structure": {"cell": {"a": 4.439, "c": 5.863}, "sites": [["Ti", "2a", 0, 0, 0], ["Cu", "2c", "1/3", "2/3", 0.25], ["In", "2d", "1/3", "2/3", 0.75]], "relaxed_in": "r²SCAN", "starting_structure": "a calculated one from the Alexandria database"}, "values": {"sites": {"Ti": {"Vzz_1e21_V_per_m2": -6.42, "asymmetry": 0.11, "isotope": "49Ti", "quadrupole_coupling_size_MHz": 38.4, "highest_NQR_line_MHz": 8.21}, "Cu": {"Vzz_1e21_V_per_m2": 1.36, "asymmetry": 0.13, "Vzz_axis": "along c", "isotope": "63Cu", "quadrupole_coupling_size_MHz": 7.26, "highest_NQR_line_MHz": 3.64}, "In": {"Vzz_1e21_V_per_m2": 13.5, "asymmetry": 0.01, "isotope": "115In", "quadrupole_coupling_size_MHz": 252, "highest_NQR_line_MHz": 42.0}}}, "ground_state": {"method": "r²SCAN", "program": "dft", "energy_above_hull_meV_per_atom": 58, "magnetic_order": "antiferromagnetic"}, "notes_on_the_results": {"notes": ["By Löwdin's projections, Cu's d orbitals hold 9.71 electrons, and dxy + dx²−y² − (dxz + dyz)/2 − dz² is −0.04, with z along the axis of Vzz. These counts move charge from anions to cations, so they compare only between sites with like neighbours, and to about 0.03 electron. A positive imbalance makes Vzz more positive, but uneven p orbitals, which aren't counted, often outweigh it.", "At Ti and In, a coarser mesh of k-points may change the gradient by up to a quarter, or by 0.04 × 10²¹ V/m² where it is small.", "The remaining notes are on the crystal's structure and ground state.", "Another structure of this formula, one from OQMD in space group Cmcm, lies 15 meV per atom below the crystal."]}, "run_times": {"this_property": ["r²SCAN single point with electric field gradients, 2 runs (12 atoms, spin-polarised): 36 s (450 k-points) and 70 s (960 k-points) on 16 vCPUs (Intel Xeon).", "r²SCAN single point (12 atoms, 648 k-points, spin-polarised): 57 s on 16 vCPUs (Intel Xeon).", "Together these used 43 vCPU-minutes."]}}